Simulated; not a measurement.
{"formula": "LaIrO3", "space_group": "Pnma", "property": "infrared spectrum", "method": {"name": "r²SCAN, from the harmonic vibrations at Γ and the Born charges", "program": "dft", "known_error": "In our tests of r²SCAN on 200 measured infrared and Raman lines of 41 crystals, half of the frequencies were within 1.6% and nine in ten within 7%, soft ones worst, but no intensity was compared with a measurement."}, "notes": ["By symmetry, the optical modes are 7Ag + 5B1g + 7B2g + 5B3g, seen in Raman spectra alone; 9B1u + 7B2u + 9B3u, seen in infrared spectra alone; and 8Au, seen in neither.", "Only a few kinds of bond are examined in naming a mode's motion, so it may also stretch others.", "The lines are at their harmonic, transverse frequencies. Stability away from Γ wasn't calculated. Intensities are areas, averaged over directions and for a mole of the formula as it's written. A relative one has the largest as 100, and is null where symmetry forbids the line. Brackets give the direction of the field that is absorbed. Only the main shares of the kinetic energy are given.", "The values leave out spin–orbit coupling.", "The remaining notes are on the crystal's structure and ground state.", "In our tests on compounds of Rh, Ir, Pd, Pt or Au with oxygen or a halogen, the gap in r²SCAN was typically 30 to 50% narrower than HSE06's, which may itself be too wide."], "structure": {"cell": {"a": 5.897, "b": 7.928, "c": 5.446}, "sites": [["La", "4c", 0.0715, 0.25, 0.4775], ["Ir", "4a", 0, 0, 0], ["O", "4c", 0.4703, 0.25, 0.6044], ["O", "8d", 0.1978, 0.5509, 0.6866]], "relaxed_in": "r²SCAN", "starting_structure": "a calculated one from the Alexandria database"}, "values": {"infrared_active_lines": 25, "strongest_line_cm-1": 549, "its_intensity_km_per_mol": 769, "total_intensity_km_per_mol": 3424, "highest_polar_longitudinal_frequency_cm-1": 622, "lines": [{"frequency_cm-1": 68, "symmetry": "Au", "relative_intensity": null, "raman_active": false, "kinetic_energy": "Ir 45%, La 45%"}, {"frequency_cm-1": 88, "symmetry": "Ag", "relative_intensity": null, "raman_active": true, "kinetic_energy": "La 91%"}, {"frequency_cm-1": 94, "symmetry": "B2g", "relative_intensity": null, "raman_active": true, "kinetic_energy": "La 95%"}, {"frequency_cm-1": 104, "symmetry": "Au", "relative_intensity": null, "raman_active": false, "kinetic_energy": "La 51%, Ir 44%"}, {"frequency_cm-1": 108, "symmetry": "B3u (∥ a)", "relative_intensity": 4, "raman_active": false, "kinetic_energy": "La 65%, Ir 29%"}, {"frequency_cm-1": 108, "symmetry": "B2u (∥ b)", "relative_intensity": 0, "raman_active": false, "kinetic_energy": "Ir 88%"}, {"frequency_cm-1": 115, "symmetry": "B1u (∥ c)", "relative_intensity": 13, "raman_active": false, "kinetic_energy": "La 52%, Ir 41%"}, {"frequency_cm-1": 117, "symmetry": "Au", "relative_intensity": null, "raman_active": false, "kinetic_energy": "Ir 89%"}, {"frequency_cm-1": 120, "symmetry": "B2u (∥ b)", "relative_intensity": 18, "raman_active": false, "kinetic_energy": "La 56%, Ir 40%"}, {"frequency_cm-1": 127, "symmetry": "B1u (∥ c)", "relative_intensity": 5, "raman_active": false, "kinetic_energy": "La 61%, Ir 36%"}, {"frequency_cm-1": 130, "symmetry": "B3u (∥ a)", "relative_intensity": 9, "raman_active": false, "kinetic_energy": "Ir 50%, La 46%"}, {"frequency_cm-1": 134, "symmetry": "B3g", "relative_intensity": null, "raman_active": true, "kinetic_energy": "La 99%"}, {"frequency_cm-1": 144, "symmetry": "Ag", "relative_intensity": null, "raman_active": true, "kinetic_energy": "La 95%"}, {"frequency_cm-1": 153, "symmetry": "B1g", "relative_intensity": null, "raman_active": true, "kinetic_energy": "La 68%, O 32%"}, {"frequency_cm-1": 162, "symmetry": "B2g", "relative_intensity": null, "raman_active": true, "kinetic_energy": "La 95%"}, {"frequency_cm-1": 167, "symmetry": "B3u (∥ a)", "relative_intensity": 1, "raman_active": false, "kinetic_energy": "Ir 93%"}, {"frequency_cm-1": 185, "symmetry": "B2u (∥ b)", "relative_intensity": 2, "raman_active": false, "kinetic_energy": "Ir 95%"}, {"frequency_cm-1": 191, "symmetry": "B1u (∥ c)", "relative_intensity": 4, "raman_active": false, "kinetic_energy": "Ir 90%"}, {"frequency_cm-1": 195, "symmetry": "Au", "relative_intensity": null, "raman_active": false, "kinetic_energy": "Ir 95%"}, {"frequency_cm-1": 201, "symmetry": "B3u (∥ a)", "relative_intensity": 1, "raman_active": false, "kinetic_energy": "Ir 52%, La 46%"}, {"frequency_cm-1": 215, "symmetry": "B1u (∥ c)", "relative_intensity": 0, "raman_active": false, "kinetic_energy": "Ir 61%, La 36%"}, {"frequency_cm-1": 229, "symmetry": "Ag", "relative_intensity": null, "raman_active": true, "kinetic_energy": "O 99%"}, {"frequency_cm-1": 232, "symmetry": "B3g", "relative_intensity": null, "raman_active": true, "kinetic_energy": "O 100%"}, {"frequency_cm-1": 233, "symmetry": "B1g", "relative_intensity": null, "raman_active": true, "kinetic_energy": "O 76%, La 24%"}, {"frequency_cm-1": 236, "symmetry": "Au", "relative_intensity": null, "raman_active": false, "kinetic_energy": "O 95%"}, {"frequency_cm-1": 248, "symmetry": "B2u (∥ b)", "relative_intensity": 23, "raman_active": false, "kinetic_energy": "O 94%"}, {"frequency_cm-1": 252, "symmetry": "B1u (∥ c)", "relative_intensity": 10, "raman_active": false, "kinetic_energy": "O 96%"}, {"frequency_cm-1": 254, "symmetry": "B2g", "relative_intensity": null, "raman_active": true, "kinetic_energy": "O 98%"}, {"frequency_cm-1": 271, "symmetry": "Ag", "relative_intensity": null, "raman_active": true, "kinetic_energy": "O 93%"}, {"frequency_cm-1": 295, "symmetry": "B3u (∥ a)", "relative_intensity": 0, "raman_active": false, "kinetic_energy": "O 99%"}, {"frequency_cm-1": 328, "symmetry": "B3u (∥ a)", "relative_intensity": 29, "raman_active": false, "kinetic_energy": "O 93%"}, {"frequency_cm-1": 337, "symmetry": "B2g", "relative_intensity": null, "raman_active": true, "kinetic_energy": "O 96%"}, {"frequency_cm-1": 354, "symmetry": "B1u (∥ c)", "relative_intensity": 8, "raman_active": false, "kinetic_energy": "O 95%"}, {"frequency_cm-1": 385, "symmetry": "Ag", "relative_intensity": null, "raman_active": true, "kinetic_energy": "O 97%"}, {"frequency_cm-1": 396, "symmetry": "B1g", "relative_intensity": null, "raman_active": true, "kinetic_energy": "O 93%"}, {"frequency_cm-1": 410, "symmetry": "B2g", "relative_intensity": null, "raman_active": true, "kinetic_energy": "O 97%"}, {"frequency_cm-1": 418, "symmetry": "Ag", "relative_intensity": null, "raman_active": true, "kinetic_energy": "O 98%"}, {"frequency_cm-1": 425, "symmetry": "B3g", "relative_intensity": null, "raman_active": true, "kinetic_energy": "O 99%"}, {"frequency_cm-1": 459, "symmetry": "B2u (∥ b)", "relative_intensity": 2, "raman_active": false, "kinetic_energy": "O 96%", "motion": "stretches Ir–O"}, {"frequency_cm-1": 463, "symmetry": "Au", "relative_intensity": null, "raman_active": false, "kinetic_energy": "O 92%"}, {"frequency_cm-1": 469, "symmetry": "B3u (∥ a)", "relative_intensity": 28, "raman_active": false, "kinetic_energy": "O 95%", "motion": "stretches Ir–O"}, {"frequency_cm-1": 473, "symmetry": "B2g", "relative_intensity": null, "raman_active": true, "kinetic_energy": "O 100%"}, {"frequency_cm-1": 475, "symmetry": "B1u (∥ c)", "relative_intensity": 2, "raman_active": false, "kinetic_energy": "O 97%", "motion": "stretches Ir–O"}, {"frequency_cm-1": 486, "symmetry": "B3u (∥ a)", "relative_intensity": 13, "raman_active": false, "kinetic_energy": "O 91%", "motion": "stretches Ir–O"}, {"frequency_cm-1": 491, "symmetry": "B1u (∥ c)", "relative_intensity": 49, "raman_active": false, "kinetic_energy": "O 89%", "motion": "stretches Ir–O"}, {"frequency_cm-1": 496, "symmetry": "Au", "relative_intensity": null, "raman_active": false, "kinetic_energy": "O 93%", "motion": "stretches Ir–O"}, {"frequency_cm-1": 515, "symmetry": "B2u (∥ b)", "relative_intensity": 4, "raman_active": false, "kinetic_energy": "O 91%", "motion": "stretches Ir–O"}, {"frequency_cm-1": 528, "symmetry": "B1u (∥ c)", "relative_intensity": 50, "raman_active": false, "kinetic_energy": "O 95%", "motion": "stretches Ir–O"}, {"frequency_cm-1": 544, "symmetry": "Au", "relative_intensity": null, "raman_active": false, "kinetic_energy": "O 90%", "motion": "stretches Ir–O"}, {"frequency_cm-1": 547, "symmetry": "B3u (∥ a)", "relative_intensity": 69, "raman_active": false, "kinetic_energy": "O 92%", "motion": "stretches Ir–O"}, {"frequency_cm-1": 549, "symmetry": "B2u (∥ b)", "relative_intensity": 100, "raman_active": false, "kinetic_energy": "O 88%", "motion": "stretches Ir–O"}, {"frequency_cm-1": 573, "symmetry": "B3g", "relative_intensity": null, "raman_active": true, "kinetic_energy": "O 100%", "motion": "stretches Ir–O"}, {"frequency_cm-1": 575, "symmetry": "B1g", "relative_intensity": null, "raman_active": true, "kinetic_energy": "O 100%", "motion": "stretches Ir–O"}, {"frequency_cm-1": 577, "symmetry": "Ag", "relative_intensity": null, "raman_active": true, "kinetic_energy": "O 100%", "motion": "stretches Ir–O"}, {"frequency_cm-1": 578, "symmetry": "B2g", "relative_intensity": null, "raman_active": true, "kinetic_energy": "O 100%", "motion": "stretches Ir–O"}, {"frequency_cm-1": 624, "symmetry": "B3g", "relative_intensity": null, "raman_active": true, "kinetic_energy": "O 100%", "motion": "stretches Ir–O"}, {"frequency_cm-1": 627, "symmetry": "B1g", "relative_intensity": null, "raman_active": true, "kinetic_energy": "O 100%", "motion": "stretches Ir–O"}]}, "ground_state": {"method": "r²SCAN", "program": "dft", "energy_above_hull_meV_per_atom": 75, "magnetic_order": "none"}, "notes_on_the_results": {"notes": ["The Born charges, as means over directions and each element's atoms, are 4.62 for La, 1.69 for Ir and −2.10 for O. A line's dipole needn't follow from the mean Born charges, since their principal values run from 1.23 to 2.14 for Ir and from −3.40 to −0.92 for O."]}, "run_times": {"this_property": ["r²SCAN DFPT Γ-point phonons, permittivity and Born charges with their ground state (20 atoms, 96 k-points, further k-points of its own for the field's response): 2.6 min on 16 vCPUs (Intel Xeon)."]}}